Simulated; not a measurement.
{"formula": "(N2)(AsF5)", "space_group": "P1", "property": "effective masses", "method": {"name": "r²SCAN+rVV10 without spin–orbit coupling or phonons, as the bare bands' conductivity masses, averaged over each edge's carriers at 300 K", "program": "The DFT code and BoltzTraP2 26.3.1"}, "notes": ["A carrier's mass is the harmonic mean over directions.", "The distance to the next band is the least at one k-point, among the states within 0.1 eV of the edge.", "Values are capped at 50 mₑ. A heavier mass is only rough, and the interpolation's noise can make it far too light.", "Coordinates of k are in the reciprocal axes of the conventional cell.", "The remaining notes are on the crystal's structure and ground state.", "In a crystal of molecules, the gap in r²SCAN+rVV10 was typically 35 to 45% narrower than by G₀W₀ in our tests."], "caution": "Some of these results are doubtful; see the notes after them.", "structure": {"cell": {"a": 4.715, "b": 5.672, "c": 5.028, "alpha": 88.59, "beta": 76.14, "gamma": 88.48}, "sites": [["As", "1a", 0, 0, 0], ["N", "1a", 0.5925, 0.5072, 0.5001], ["N", "1a", 0.7201, 0.4958, 0.6552], ["F", "1a", 0.1477, 0.2579, 1.0475], ["F", "1a", 0.2034, -0.0052, 0.6698], ["F", "1a", 0.1567, 0.744, 0.0714], ["F", "1a", 0.6926, 0.9938, 0.8847], ["F", "1a", 0.7892, 1.0074, 0.3271]], "relaxed_in": "r²SCAN+rVV10", "starting_structure": "a calculated one from the Alexandria database"}, "values": {"electron_mass_mₑ": 1.7, "electron_masses_by_direction_mₑ": {"at 7° from [10−1]": 1.4, "at 11° from [111]": 1.8, "at 24° from [01−1]": 2.0}, "electron_density_of_states_mass_mₑ": 1.6, "effective_density_of_conduction_states_at_300_K_per_cm3": 5.2e+19, "conduction_bottom_at": "Γ", "distance_to_the_next_conduction_band_eV": 1.97, "hole_mass_mₑ": 27, "hole_masses_by_direction_mₑ": {"at 15° from [10−1]": 12, "at 19° from [101]": 44, "normal to the ac plane": "over 50"}, "hole_density_of_states_mass_mₑ": 31, "effective_density_of_valence_states_at_300_K_per_cm3": 4.4e+21, "valence_top_at": "near k = (0, 0.2, 0.5)", "distance_to_the_next_valence_band_eV": 0.02}, "ground_state": {"method": "r²SCAN+rVV10", "program": "dft", "energy_above_hull_meV_per_atom": 14, "magnetic_order": "none"}, "notes_on_the_results": {"notes": ["Holes, whose edge lies at a point near k = (0, 0.2, 0.5): 12.1 mₑ at 15° from [10−1], 43.8 at 19° from [101] and 150 normal to the ac plane, with a harmonic mean of 26.8. Their density-of-states mass, with all bands and valleys, is 31.4 mₑ. At the edge's own wavevector, the next band lies 0.13 eV lower. Among the states within 0.1 eV of the edge, that vertical distance falls to about 0.02 eV.", "HSE06 puts the valence top at zone-boundary point k = (0.5, 0.5, 0.5), so the holes' masses may differ from these.", "The remaining notes are on the crystal's structure and ground state.", "The crystal's relaxation moved far from the starting structure."], "on_the_method": {"known_error": "We have no test on crystals of molecules or on bands as narrow as its holes', whose masses depend strongly on the functional, and whose real carriers often hop as small polarons."}}, "run_times": {"this_property": ["r²SCAN+rVV10 single point with band energies, 4 runs (8 atoms, 72 k-points): from 7 s to 12 s (both of those: bands at 320 k-points) on 16 vCPUs (Intel Xeon), summing to 38 s.", "r²SCAN+rVV10 single point with band energies, 2 runs (8 atoms, 72 k-points): 7 s (bands at 1 k-point) and 11 s (bands at 100 k-points) on 4 vCPUs (Intel Xeon).", "BoltzTraP2, band interpolation and Boltzmann transport (8 atoms, 5 bands, 563 irreducible k-points): 15 s on 4 vCPUs (AMD EPYC).", "Together these used 12 vCPU-minutes."]}}